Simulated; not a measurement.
{"formula": "Sr5GeSi2", "space_group": "I4/mcm", "property": "relaxed structure and formation energy", "method": {"name": "r²SCAN", "program": "dft", "known_error": "On alloys and other crystals with few anions or none in our tests, it missed measured formation enthalpies by 0.05 eV per atom and volumes by 1.5% on average. Its competing phases and elements may have used any of our builds. Put on one zero, their energies agreed within 0.13 meV per atom in nine of ten, but about one magnetic run in fifty ended in another state."}, "notes": ["A learned potential took the relaxation's first steps, and DFT finished it. No distortion of lower symmetry was looked for, except any that an order of spins or orbitals brings, so the crystal may be unstable against one.", "The hull is built from a list of measured and predicted phases of these elements, in the same method. Most of those were relaxed by a learned potential and then loosely by DFT, which in a few left the potential's cell as it was.", "The states at the Fermi level are averaged over about 0.1 eV.", "A label such as Sr1 counts that element's sites, in the structure's order.", "The formation energy is relative to fcc Sr (ferromagnetic in r²SCAN, unlike the real metal; the moments lower that metal by about 8 meV per Sr atom), diamond Ge and diamond Si.", "Our list of phases has no other structure of this formula, so none was compared."], "structure": {"cell": {"a": 8.103, "c": 15.833}, "sites": [["Sr", "4c", 0, 0, 0], ["Sr", "16l", 0.1809, 0.6809, 0.1394], ["Ge", "4a", 0, 0, 0.25], ["Si", "8h", 0.3925, 0.8925, 0]], "relaxed_in": "r²SCAN", "before_relaxation": {"source": "a calculated one from the Alexandria database", "space_group": "I4/mcm", "cell": {"a": 8.091, "c": 15.958}, "sites": [["Sr", "4c", 0, 0, 0], ["Sr", "16l", 0.1793, 0.6793, 0.1403], ["Ge", "4a", 0, 0, 0.25], ["Si", "8h", 0.3921, 0.8921, 0]]}}, "values": {"formation_energy_eV_per_atom": -0.553, "energy_above_hull_meV_per_atom": 1, "cohesive_energy_eV_per_atom": 3.33, "band_gap_eV": 0.0, "states_at_fermi_level_per_eV_per_atom": 0.28, "unenhanced_sommerfeld_coefficient_mJ_per_K2_per_mol_of_atoms": 0.66, "density_g_per_cm3": 3.62, "volume_Å3_per_atom": 32.49, "magnetic_order": "none", "dimensions_of_bonding": 3, "is_polar": false, "nearest_neighbours_Å": {"Si–Si": 2.46, "Sr–Si": 3.27, "Sr–Ge": 3.45}, "neighbours": {"Sr1": "4 Si at 3.30 Å, 8 Sr at 3.70 Å and 2 Ge at 3.96 Å", "Sr2": "3 Si (2 at 3.27 and 1 at 3.28 Å), 2 Ge at 3.45 Å and 8 Sr at 3.70 to 4.20 Å", "Ge": "10 Sr (8 at 3.45 and 2 at 3.96 Å)", "Si": "1 Si at 2.46 Å and 8 Sr (4 at 3.27, 2 at 3.28 and 2 at 3.30 Å)"}, "lowest_mixture_of_other_formulas": [{"formula": "Sr2Ge", "space_group": "Pnma", "share_of_atoms": 0.375, "formation_energy_eV_per_atom": -0.649, "structure_is_from": "the Materials Project"}, {"formula": "Sr2Si", "space_group": "Pnma", "share_of_atoms": 0.375, "formation_energy_eV_per_atom": -0.463, "structure_is_from": "the Materials Project"}, {"formula": "SrSi", "space_group": "Cmcm", "share_of_atoms": 0.25, "formation_energy_eV_per_atom": -0.547, "structure_is_from": "the Materials Project"}], "energy_above_that_mixture_meV_per_atom": 1}, "notes_on_the_results": {"notes": ["The relaxed crystal is itself among the listed phases, one from Alexandria.", "No moments survive from a start with parallel spins.", "It has no gap, as the valence and conduction bands overlap, by at least 0.32 eV."]}, "run_times": {"relaxation_and_ground_state": ["The learned potential PET-MAD, first guess at the structure, which DFT may not use (16 atoms): 9 s on 4 vCPUs (AMD EPYC).", "r²SCAN single point, 3 runs (16 atoms): from 13 s (75 k-points, light settings) to 21 s (75 k-points, spin-polarised, light settings) on 4 vCPUs (AMD EPYC), summing to 52 s.", "r²SCAN single point (16 atoms, 200 k-points): 8 s on 16 vCPUs (AMD EPYC).", "r²SCAN relaxation (16 atoms, 75 k-points, 5 steps): 9 s on 16 vCPUs (AMD EPYC).", "r²SCAN single point with band energies, 4 runs (16 atoms, 5×5×5 k-mesh): from 9 s (bands at 10 k-points) to 17 s (bands at 154 k-points) on 16 vCPUs (AMD EPYC), summing to 49 s.", "Together these used 22 vCPU-minutes."]}}